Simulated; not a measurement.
{"formula": "CsLu7Se11", "space_group": "Cmce", "property": "the gap, split-off energies, and Rashba and valley splittings of an insulator", "method": {"name": "a study of the band edges with spin–orbit coupling, starting from the crystal as relaxed in r²SCAN+rVV10", "program": "dft", "settings": {"functional": "r2SCAN"}, "run_in": "r²SCAN with spin–orbit coupling", "as_run": ["The DFT code calculated the crystal again in r²SCAN with spin–orbit coupling, self-consistently and with no atom moved."], "in_general": "The DFT code finds the band edges self-consistently with spin–orbit coupling, on the ground state's structure. A Rashba or other linear coefficient is half the slope at which the spins' branches part, from where time reversal joins them. In r²SCAN, split-off energies lie typically 5% under the measurements in Carrier and Wei (arXiv:cond-mat/0403409). One giant Rashba splitting matches Sakano's photoemission (arXiv:1205.3005). The gaps are too narrow. The DFT code gives the levels and spins. Our own scripts take their differences and slopes, and take the crystal field out of a split-off energy by Hopfield's model."}, "notes": ["The DFT code calculated the crystal again in r²SCAN with spin–orbit coupling, self-consistently and with no atom moved.", "The crystal has an inversion, which with time reversal keeps every level twofold, so no band's spins are split."], "caution": "Some of these results are doubtful; see the notes after them.", "values": {"band_gap_with_spin–orbit_coupling_in_r²SCAN_in_eV": 1.67, "split-off_energy_of_the_valence_edge_in_r²SCAN_in_eV": null, "spin_splitting_at_the_valence_edge_in_r²SCAN_in_meV": 0, "linear_coefficient_of_the_valence_edge's_spin_splitting_in_r²SCAN_in_eV_Å": 0, "share_of_Rashba's_pattern_in_the_valence_edge's_spins_in_r²SCAN_in_%": 0, "share_of_the_valence_edge's_spins_on_one_axis_in_r²SCAN_in_%": null, "overall_share_of_the_valence_edge's_spins_on_one_axis_in_r²SCAN_in_%": null, "split-off_energy_of_the_conduction_edge_in_r²SCAN_in_eV": null, "spin_splitting_at_the_conduction_edge_in_r²SCAN_in_meV": 0, "linear_coefficient_of_the_conduction_edge's_spin_splitting_in_r²SCAN_in_eV_Å": 0, "share_of_Rashba's_pattern_in_the_conduction_edge's_spins_in_r²SCAN_in_%": 0, "share_of_the_conduction_edge's_spins_on_one_axis_in_r²SCAN_in_%": null, "overall_share_of_the_conduction_edge's_spins_on_one_axis_in_r²SCAN_in_%": null, "valley_splitting_of_the_valence_edge_in_r²SCAN_in_meV": 0}, "structure": {"cell": {"a": 15.807, "b": 13.809, "c": 19.452}, "sites": [["Cs", "8f", 0, 0.0863, 0.094], ["Lu", "8c", 0.25, 0.25, 0], ["Lu", "8d", 0.375, 0, 0], ["Lu", "8f", 0, 0.0945, 0.675], ["Lu", "16g", 0.1266, 0.1741, 0.3284], ["Lu", "16g", 0.2458, 0.0817, 0.8404], ["Se", "8e", 0.25, 0.2597, 0.25], ["Se", "8f", 0, 0.0763, 0.4111], ["Se", "8f", 0, 0.2382, 0.2463], ["Se", "16g", 0.1243, 0.1639, 0.582], ["Se", "16g", 0.1261, 0.1702, 0.9174], ["Se", "16g", 0.1286, 0.0012, 0.7469], ["Se", "16g", 0.2471, 0.0858, 0.4171]], "relaxed_in": "r²SCAN+rVV10", "starting_structure": "a measured one from the Crystallography Open Database"}, "notes_on_the_results": {"notes": ["Band gap with the coupling: 1.67 eV, indirect, from Γ to the zone-boundary point k = (1, 0, 0), against 1.80 eV without it. Here k is in the reciprocal axes of the conventional cell.", "Without the coupling, the valence edge at Γ has three levels within 48 meV. With it, the second pair of levels there lies 29 meV lower than the first, and the third 210 meV lower. The closest fit to one threefold level has a split-off energy of 193 meV. That doesn't count as a value, since without the coupling another level lies only 119 meV beyond them, and may be among those pairs.", "Without the coupling, the conduction edge isn't a threefold level that lies clear of the other bands, so it gets no split-off energy."]}, "run_times": {"this_calculation": ["r²SCAN single point, 2 runs (76 atoms): 48 s (8 k-points) and 69 s (18 k-points) on 16 vCPUs.", "r²SCAN single point with band energies, 2 runs (76 atoms, 8 k-points): 2.0 min (bands at 12 k-points) and 2.0 min (bands at 8 k-points) on 16 vCPUs (Intel Xeon).", "r²SCAN+SOC single point with band energies (76 atoms, 8 k-points, with a search for the band edges over many further k-points): 6.2 min on 16 vCPUs (Intel Xeon).", "Together these used 3.3 vCPU-hours."]}}